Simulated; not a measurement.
{"formula": "Li2AgGe", "space_group": "R-3m", "property": "electric field gradients and quadrupole couplings", "method": {"name": "r²SCAN", "program": "dft", "known_error": "In our tests on 74 crystals, 83 quadrupole couplings of various elements lay typically 10% from the measured ones, and within 25% four times in five, though small ones can be far off."}, "notes": ["The gradients are for atoms at rest. Vzz is the tensor's principal value of largest size. A coupling is the size of eQVzz/h, for the isotope's tabulated quadrupole moment Q (Stone, IAEA, INDC(NDS)-0833, 2021). A site's number counts its element's sites in the structure's order."], "caution": "The crystal's structure or ground state is in some doubt; see the notes after the results.", "values": {"sites": {"Li1": {"Vzz_1e21_V_per_m2": 0.04}, "Li2": {"Vzz_1e21_V_per_m2": -0.01}, "Li3": {"Vzz_1e21_V_per_m2": -0.03}, "Li4": {"Vzz_1e21_V_per_m2": 0.02}, "Ag1": {"Vzz_1e21_V_per_m2": -2.17, "asymmetry": 0.0}, "Ag2": {"Vzz_1e21_V_per_m2": 10.8, "asymmetry": 0.0}, "Ge1": {"Vzz_1e21_V_per_m2": 2.78, "asymmetry": 0.0, "isotope": "73Ge", "quadrupole_coupling_size_MHz": 13.2, "highest_NQR_line_MHz": 2.2}, "Ge2": {"Vzz_1e21_V_per_m2": -1.62, "asymmetry": 0.0, "isotope": "73Ge", "quadrupole_coupling_size_MHz": 7.68, "highest_NQR_line_MHz": 1.28}}}, "structure": {"cell": {"a": 4.444, "c": 42.676}, "sites": [["Li", "6c", 0, 0, 0.0927], ["Li", "6c", 0, 0, 0.1542], ["Li", "6c", 0, 0, 0.3421], ["Li", "6c", 0, 0, 0.4034], ["Ag", "6c", 0, 0, 0.2805], ["Ag", "6c", 0, 0, 0.4649], ["Ge", "6c", 0, 0, 0.0297], ["Ge", "6c", 0, 0, 0.2166]], "relaxed_in": "r²SCAN", "starting_structure": "a measured one from the Crystallography Open Database"}, "ground_state": {"method": "r²SCAN", "program": "dft", "energy_above_hull_meV_per_atom": 0, "magnetic_order": "none"}, "notes_on_the_results": {"notes": ["At Ag1, Ag2, Ge1 and Ge2, a coarser mesh of k-points may change the gradient by up to a quarter, or by 0.04 × 10²¹ V/m² where it is small.", "At Li1 the asymmetry comes out as 0.00, with Vzz along c (along its bonds to Ge and Li), and 7Li's coupling and highest NQR line as 0.036 and 0.018 MHz. Only Vzz is given as a value, and it shows only that the gradient is near zero, since in a metal so small a one may be mostly the k-mesh's noise.", "At Li2 the asymmetry comes out as 0.00, with Vzz along c (along its bonds to Ge and Li), and 7Li's coupling and highest NQR line as 0.012 and 0.006 MHz. Only Vzz is given as a value, and it shows only that the gradient is near zero, since in a metal so small a one may be mostly the k-mesh's noise.", "At Li3 the asymmetry comes out as 0.00, with Vzz along c (along its bonds to Ag and Li), and 7Li's coupling and highest NQR line as 0.027 and 0.014 MHz. Only Vzz is given as a value, and it shows only that the gradient is near zero, since in a metal so small a one may be mostly the k-mesh's noise.", "At Li4 the asymmetry comes out as 0.00, with Vzz along c (along its bonds to Ag and Li), and 7Li's coupling and highest NQR line as 0.022 and 0.011 MHz. Only Vzz is given as a value, and it shows only that the gradient is near zero, since in a metal so small a one may be mostly the k-mesh's noise.", "The remaining notes are on the crystal's structure and ground state.", "Only estimates put some other structures of this formula higher, so one may still be lower. They rest partly on a stored DFT result in the DFT code's r²SCAN+rVV10, shifted by a fit to the scale of the DFT code's r²SCAN, and partly on a structure that a learned potential relaxed, and DFT didn't."]}, "run_times": {"this_property": ["r²SCAN single point with electric field gradients, 2 runs (16 atoms): 8 s (432 k-points) and 10 s (784 k-points) on 16 vCPUs (AMD EPYC)."]}}